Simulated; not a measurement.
{"material": "amorphous In₉₅Sn₅ oxide", "nominal_atomic_percent": {"In": 37.62, "O": 60.4, "Sn": 1.98}, "how_its_cells_were_made": "The learned potential PET-MAD-S 1.6 cooled 6 melts of about 101 atoms (starting temperature 3200 to 3600 K) at 73 to 210 K/ps, with its pressure corrected to DFT's, to 45% of their starting temperature, and then to 300 K in a few ps. VASP, in r²SCAN+rVV10 without spin, then relaxed each glass's atoms and volume at 0 K. Springs kept the hot anions from pairing. So fast a quench leaves more disorder than a real glass has, and the composition may really crystallise or unmix.", "cell": "Number 6 of 6. One cell's values scatter about the glass's.", "atoms_in_the_cell": {"In": 38, "O": 61, "Sn": 2}, "structure": {"method": "A learned potential's quench, last relaxed in r²SCAN+rVV10 by our DFT code.", "cubic_cell_side_angstrom": 11.095, "positions_angstrom": {"In": [[2.27, 2.72, 10.69], [4.64, 0.05, 6.79], [9.88, 0.13, 6.64], [6.21, 5.6, 7.52], [7.46, 1.33, 4.29], [7.95, 5.06, 0.74], [4.69, 2.26, 2.15], [10.01, 1.58, 0.99], [7.34, 10.74, 1.69], [7.42, 10.57, 9.6], [4.39, 11.07, 10.15], [10.02, 9.37, 0.18], [1.71, 1.45, 4.97], [3.98, 3.43, 7.01], [1.68, 9.26, 5.38], [4.59, 8.34, 8.3], [1.68, 7.19, 2.75], [1.87, 0.26, 1.91], [0.22, 5.92, 0.09], [1.2, 5.0, 5.71], [4.94, 8.54, 1.04], [2.66, 5.52, 8.94], [5.46, 3.1, 9.93], [7.44, 7.6, 2.88], [8.39, 7.08, 9.12], [1.65, 11.03, 8.68], [4.85, 5.49, 1.69], [1.99, 8.75, 10.77], [7.35, 1.97, 7.58], [0.51, 8.04, 7.95], [0.35, 2.7, 7.91], [4.49, 9.9, 3.87], [9.79, 4.19, 3.33], [10.07, 10.16, 3.34], [7.4, 9.18, 6.26], [3.94, 6.33, 5.03], [10.17, 7.44, 5.34], [9.28, 4.85, 7.01]], "O": [[2.36, 10.88, 10.79], [8.69, 10.82, 5.0], [1.26, 4.48, 10.22], [8.79, 0.2, 11.08], [5.89, 3.5, 7.9], [3.3, 3.99, 1.33], [6.68, 1.47, 9.48], [5.15, 4.69, 5.69], [0.77, 1.68, 9.59], [8.1, 10.79, 7.6], [3.14, 8.14, 4.29], [1.02, 2.24, 1.3], [0.67, 0.85, 6.91], [5.51, 10.2, 8.5], [0.47, 3.13, 4.04], [2.86, 1.96, 3.18], [10.85, 9.39, 6.39], [11.03, 10.77, 1.42], [5.9, 0.77, 2.97], [7.63, 5.55, 5.96], [10.28, 5.34, 5.05], [1.44, 7.05, 9.56], [4.25, 1.81, 0.13], [6.39, 6.9, 1.06], [0.84, 10.97, 3.97], [6.72, 7.76, 7.73], [2.57, 9.22, 7.63], [3.99, 8.78, 10.28], [0.57, 7.93, 0.93], [2.42, 5.32, 3.92], [2.13, 2.99, 6.29], [5.43, 9.48, 5.73], [4.63, 6.33, 8.76], [5.66, 6.47, 3.76], [0.22, 8.36, 3.76], [9.36, 3.54, 1.33], [3.43, 10.0, 2.07], [9.34, 2.48, 7.21], [7.93, 5.09, 8.71], [2.99, 5.45, 6.83], [6.03, 10.28, 0.16], [0.19, 4.66, 7.57], [3.18, 10.97, 5.27], [6.09, 9.19, 2.72], [5.57, 3.9, 2.98], [3.41, 7.04, 1.47], [8.81, 0.86, 2.66], [3.53, 3.61, 9.15], [0.3, 9.53, 9.5], [9.32, 6.3, 10.92], [8.48, 8.86, 10.0], [8.33, 8.13, 4.74], [0.5, 5.31, 2.12], [8.12, 3.27, 4.43], [1.1, 7.17, 6.08], [6.11, 4.25, 0.34], [9.74, 7.06, 7.51], [6.1, 1.4, 6.0], [8.78, 9.08, 1.99], [8.14, 5.56, 2.87], [3.52, 0.97, 8.31]], "Sn": [[1.77, 3.74, 2.62], [6.74, 4.78, 4.34]]}}, "density": {"method": "The volume that VASP's r²SCAN+rVV10 gave after the learned potential's quench.", "known_error": "It was 4% from the measured density (root mean square) in 45 oxide glasses and dense films.", "g_per_cm3": 6.78}, "thermal_conductivity": {"method": "Calculated by the harmonic theory of Allen and Feldman, in r²SCAN+rVV10 without spin, by our plane-wave PAW DFT code. That relaxed the cell's atoms again at its volume, to 0.003 eV/Å, and found its force constants by perturbation theory, at 500 eV and Γ. They were interpolated to 4×4×4 wavevectors, with the long-ranged forces of the Born charges. A mode's diffusivity sums its couplings to the others by the heat flux, and we gave that sum's delta function a Gaussian's standard deviation of 0.98 meV, which is four spacings of the lower half of the modes. The modes have Bose–Einstein statistics, and the structure is frozen at every temperature. Anharmonicity, the long free paths of sound waves, any electrons' heat and a film's interfaces are left out.", "known_error": "It usually reads low, and it failed its check on films. For about 55 bulk oxide glasses at room temperature, it gave a median 0.8 of the measured value, and 0.65 to 1.1 for eight in ten. About a quarter of those were measured as diffusivities, which we multiplied by our own heat capacities. For 19 oxide and nitride films the median was 0.8 too, but that range was 0.5 to 1.6, and it predicted the changes between one laboratory's films no better than assuming none. In–Zn and In–Ga–Zn oxides read 0.45 to 0.75, and no oxide of Hf or Zr could be checked. Other temperatures are nearly unchecked, and the cold values can be much lower still, as Si₃N₄'s was at 100 K.", "at_300_k_w_per_m_k": 0.795, "along_x_y_and_z_at_300_k_w_per_m_k": [0.828, 0.803, 0.753], "by_temperature_w_per_m_k": {"100 K": 0.444, "150 K": 0.587, "200 K": 0.685, "250 K": 0.75, "300 K": 0.795, "400 K": 0.847, "500 K": 0.875, "600 K": 0.892}}, "dielectric_response": {"method": "Perturbation theory in r²SCAN+rVV10 by our DFT code, on a shifted 2×2×2 mesh, with the ions' part from the harmonic modes at Γ. One soft mode can dominate that part in a cell.", "known_error": "These weren't themselves checked against measurements. In 356 oxide cells both constants were a median 2% above those of a method in VASP, whose static constant erred by about 25% against measured oxides. That one was 1.6 to 1.8 times too high for five of nine films with much La or Zr, and only 0.4 to 0.6 of the four highest measured constants, those of Nb₂O₅, SrTa₂O₆, LaLuO₃ and a bismuth borate.", "electronic_dielectric_constant": 4.5, "static_dielectric_constant": 14.6, "mean_born_charges_e": {"In": 3.25, "O": -2.15, "Sn": 3.94}}, "notes_on_the_results": {"remarks": ["1 of the 6 melts showed Bragg peaks at first, and ended amorphous only when cooled again, faster."]}, "run_times": ["r²SCAN+rVV10 relaxation, perturbation theory with a field and Allen–Feldman sums in our DFT code (101 atoms): 701 s on 16 vCPUs (AMD EPYC)."]}